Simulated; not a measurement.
{"series": "cyclo[C(CHCH2)CCCHCH]* → cyclo[C(CHCH)CCCHCH]* + H*, on the clean faces of conductors", "what_changes": "the face", "about": "These values are gathered from the members' own records, and the series may have further members that aren't given here. A pair of members is compared in the methods that have both. The methods disagree on it if two put it in opposite orders, each by more than any stated margin, and it's otherwise too close to tell if one is within that margin. Signs are counted likewise. A percentage is null where the mean size is within the margin. Agreement between methods doesn't show that they're right.", "quantities": [{"quantity": "the reaction's energy, in eV", "methods_and_checks": ["Plane-wave PAW DFT. rev-vdW-DF2 made the structures and vibrations, from starts that learned potentials proposed, and r²SCAN+rVV10, optB88-vdW and RPBE are single points on those structures. optB88-vdW is close kin to rev-vdW-DF2, so their agreement shows little, and RPBE has no dispersion, so it binds large fragments too weakly. A star marks what is adsorbed. Each fragment is alone in its cell on a clean face, where a film that grows is crowded and rough. Energies are electronic, with no zero-point energy unless they say so. Against 9 binding energies of H, O and small molecules on Ru, Rh and Ir, derived from measurements, the mean absolute error was 0.33 eV (29% of the mean size) in rev-vdW-DF2, 0.49 (43%) in r²SCAN+rVV10, 0.33 (29%) in optB88-vdW and 0.29 (25%) in RPBE. In rev-vdW-DF2, all of them were too strong. RPBE's error is mostly that of NH₃ and two alkanes, which it binds too weakly or not at all. In rev-vdW-DF2, 7 differences between them of over 0.2 eV (0.61 on average) were 25% off, and 100% had the right sign. So rev-vdW-DF2 missed our pass mark (0.2 eV and 25%, with differences under 50% off and 85% right in sign). Trends between faces are barely tested. No measured case had a halogen, a precursor or a large ligand, or was on Mo or a compound."], "members": [{"member": "NiAl(100)", "rev-vdW-DF2": -0.18, "r²SCAN+rVV10": -0.12, "optB88-vdW": -0.31, "RPBE": -0.41}, {"member": "NiSi₂(111)", "rev-vdW-DF2": 0.24, "r²SCAN+rVV10": 0.19, "optB88-vdW": 0.15, "RPBE": 0.07}, {"member": "Ru(10-15)", "rev-vdW-DF2": -0.21, "r²SCAN+rVV10": -0.33, "optB88-vdW": -0.04, "RPBE": 0.18}], "agreement": {"margin": 0.05, "all methods but RPBE": {"on_each_member's_sign": {"agree": 2, "disagree": 0, "too_close_to_tell": 1}, "on_each_pair's_order": {"agree": 2, "disagree": 1}}, "all methods": {"on_each_member's_sign": {"agree": 2, "disagree": 1}, "on_each_pair's_order": {"agree": 1, "disagree": 2}}, "r²SCAN+rVV10 against rev-vdW-DF2": {"on_each_member's_sign": {"agree": 3, "disagree": 0}, "on_each_pair's_order": {"agree": 2, "disagree": 0, "too_close_to_tell": 1}, "mean_difference": -0.0367, "mean_absolute_difference_as_percent_of_the_mean_size": 36.5, "mean_absolute_difference_in_changes_between_members_as_percent_of_their_mean_size": 40.0}, "optB88-vdW against rev-vdW-DF2": {"on_each_member's_sign": {"agree": 2, "disagree": 0, "too_close_to_tell": 1}, "on_each_pair's_order": {"agree": 2, "disagree": 0, "too_close_to_tell": 1}, "mean_difference": -0.0167, "mean_absolute_difference_as_percent_of_the_mean_size": 61.9, "mean_absolute_difference_in_changes_between_members_as_percent_of_their_mean_size": 66.7}, "RPBE against rev-vdW-DF2": {"on_each_member's_sign": {"agree": 2, "disagree": 1}, "on_each_pair's_order": {"agree": 1, "disagree": 1, "too_close_to_tell": 1}, "mean_difference": -0.00333, "mean_absolute_difference_as_percent_of_the_mean_size": 125.4, "mean_absolute_difference_in_changes_between_members_as_percent_of_their_mean_size": 137.8}}}, {"quantity": "the barrier, as the rise from the reactants to the highest of them, the top and the products, in eV", "methods_and_checks": ["Plane-wave PAW DFT. rev-vdW-DF2 made the structures and vibrations, from starts that learned potentials proposed, and r²SCAN+rVV10, optB88-vdW and RPBE are single points on those structures. optB88-vdW is close kin to rev-vdW-DF2, so their agreement shows little, and RPBE has no dispersion, so it binds large fragments too weakly. A star marks what is adsorbed. Each fragment is alone in its cell on a clean face, where a film that grows is crowded and rough. Energies are electronic, with no zero-point energy unless they say so. Against 15 barriers of small molecules on Ru, Rh, Ir and NiAl, derived from measurements (three are those of functionals that match molecular beams, one of them RPBE), the mean absolute error was 0.41 eV (46% of the mean size) in rev-vdW-DF2, 0.50 (55%) in r²SCAN+rVV10, 0.35 (39%) in optB88-vdW and 0.16 (18%) in RPBE. On average rev-vdW-DF2 put the 7 from the gas 0.56 eV (77%) too low, the 5 splittings on the surface 0.29 eV (31%) too low and the 3 recombinations 0.28 eV (22%) too high. In rev-vdW-DF2, 29 differences between them of over 0.2 eV (0.87 on average) were 58% off, and 86% had the right sign. So rev-vdW-DF2 missed our pass mark (0.2 eV and 25%, with differences under 50% off and 85% right in sign). RPBE met it. Trends between faces are barely tested. No measured case had a halogen, a precursor or a large ligand, or was on Mo or a silicide."], "members": [{"member": "NiAl(100)", "rev-vdW-DF2": 0.73, "r²SCAN+rVV10": 0.83, "optB88-vdW": 0.66, "RPBE": 0.51}, {"member": "NiSi₂(111)", "rev-vdW-DF2": 1.24, "r²SCAN+rVV10": 1.34, "optB88-vdW": 1.22, "RPBE": 1.11}, {"member": "Ru(10-15)", "rev-vdW-DF2": 0.55, "r²SCAN+rVV10": 0.56, "optB88-vdW": 0.69, "RPBE": 1.0}], "agreement": {"margin": 0.05, "all methods but RPBE": {"on_each_member's_sign": {"agree": 3, "disagree": 0}, "on_each_pair's_order": {"agree": 2, "disagree": 0, "too_close_to_tell": 1}}, "all methods": {"on_each_member's_sign": {"agree": 3, "disagree": 0}, "on_each_pair's_order": {"agree": 2, "disagree": 1}}, "r²SCAN+rVV10 against rev-vdW-DF2": {"on_each_member's_sign": {"agree": 3, "disagree": 0}, "on_each_pair's_order": {"agree": 3, "disagree": 0}, "mean_difference": 0.07, "mean_absolute_difference_as_percent_of_the_mean_size": 8.3, "mean_absolute_difference_in_changes_between_members_as_percent_of_their_mean_size": 13.0}, "optB88-vdW against rev-vdW-DF2": {"on_each_member's_sign": {"agree": 3, "disagree": 0}, "on_each_pair's_order": {"agree": 2, "disagree": 0, "too_close_to_tell": 1}, "mean_difference": 0.0167, "mean_absolute_difference_as_percent_of_the_mean_size": 9.1, "mean_absolute_difference_in_changes_between_members_as_percent_of_their_mean_size": 30.4}, "RPBE against rev-vdW-DF2": {"on_each_member's_sign": {"agree": 3, "disagree": 0}, "on_each_pair's_order": {"agree": 2, "disagree": 1}, "mean_difference": 0.0333, "mean_absolute_difference_as_percent_of_the_mean_size": 31.7, "mean_absolute_difference_in_changes_between_members_as_percent_of_their_mean_size": 97.1}}}]}